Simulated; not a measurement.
{"formula": "CoSb3", "space_group": "Im-3", "property": "the elastic constants, and the bulk, shear and Young's moduli, in a hybrid", "method": {"name": "small strains in a hybrid, starting from the crystal as relaxed in r²SCANh", "program": "dft", "run_in": "r²SCANh", "as_run": ["The DFT code strained the relaxed crystal in r²SCANh. Its stresses are corrected for a coarse k-mesh by runs of r²SCAN."], "in_general": "The crystal is strained slightly along each independent direction, in the hybrid that relaxed it and its own magnetic order. Each cell's atoms are relaxed on a coarse k-mesh, and r²SCAN's change of stress on a fine one corrects for that, except in a magnetic or correlated insulator, or where a strain nearly closes r²SCAN's gap. The moduli are Hill's means at 0 K. The DFT code relaxes the crystal and each strained cell's atoms, and gives the stresses. Our own scripts combine them and fit the constants."}, "notes": ["The DFT code strained the relaxed crystal in r²SCANh. Its stresses are corrected for a coarse k-mesh by runs of r²SCAN."], "values": {"bulk_modulus_in_GPa": 95, "shear_modulus_in_GPa": 70, "Young's_modulus_in_GPa": 168}, "structure": {"cell": {"a": 9.023}, "sites": [["Co", "8c", 0.25, 0.25, 0.25], ["Sb", "24g", 0, 0.1581, 0.3347]], "relaxed_in": "r²SCANh", "starting_structure": "a measured one from the Crystallography Open Database"}, "notes_on_the_results": {"notes": ["Elastic constants in GPa (atoms relaxed under strains of about 1%): C₁₁ = 209, C₁₂ = 37.5, C₄₄ = 61.2.", "A polycrystal, by Hill's mean: bulk modulus 94.6 GPa, shear modulus 70.0 GPa, Young's modulus 168 GPa, Poisson's ratio 0.20.", "Held at the hybrid's lattice and not its own, and with its atoms relaxed, r²SCAN gives a bulk modulus of 97.0 GPa and a shear modulus of 67.4 GPa."]}, "run_times": {"this_calculation": ["r²SCAN relaxation in a fixed cell for the elastic constants, 3 runs (16 atoms, 8×8×8 k-mesh): from 67 s (5 steps) to 2.2 min (4 steps) on 16 vCPUs, summing to 5.4 min.", "r²SCANh relaxation in a fixed cell for the elastic constants, 2 runs (16 atoms, 2×2×2 k-mesh, 4 steps): 2.4 to 3.5 min each on 16 vCPUs (AMD EPYC).", "r²SCAN single point for the elastic constants, 2 runs (16 atoms, 2×2×2 k-mesh): 6 to 7 s each on 4 vCPUs (AMD EPYC).", "r²SCAN single point for the elastic constants, 2 runs (16 atoms, 8×8×8 k-mesh): 31 to 68 s each on 16 vCPUs.", "Together these used 3.5 vCPU-hours."]}}